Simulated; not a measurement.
{"series": "XPS lines: the dangling bonds of one stack, in a stack of amorphous Al₂O₃ on monolayer MoS₂", "what_changes": "its site. The atom with the hole differs too, as each member says", "about": "These values are gathered from the members' own records, and the series may have further members that aren't given here. A pair of members is compared in the methods that have both. The methods disagree on it if two put it in opposite orders, each by more than any stated margin, and it's otherwise too close to tell if one is within that margin. Signs are counted likewise. A percentage is null where the mean size is within the margin. Agreement between methods doesn't show that they're right.", "quantities": [{"quantity": "the change that the defect makes in an atom's O 1s binding energy, in eV, with the defect in charge +1", "methods_and_checks": ["XPS binding energies by ΔSCF in VASP 6.6.1, with plane waves to 420 eV and PAW potentials, in the screened hybrid HSE06, the meta-GGA r²SCAN and the GGA PBEsol, each self-consistent. A binding energy is the total energy with one core electron taken from one atom, less the ground state's, with the atoms held. The valence electrons relax about the hole. The hole is spherical and has no spin, and the other core electrons are frozen, so there are no multiplets, spin–orbit splittings, satellites or widths. The structures were relaxed beforehand in our DFT code's HSE06 with D3(BJ). The runs have the one k-point (¼, ¼, ¼). The electron leaves the cell, and the hole's periodic images are removed by this study's own solution of Komsa and Pasquarello's model, with the layers' calculated optical permittivities. That leaves a lone hole at its nearest interface, with the thick layer on each side going on for ever, and with any layer of under 8.5 Å between them as it is. No layer has free carriers. That model has 0.9 Å of vacuum on each side of the monolayer, which best fitted the calculated potential about holes in such stacks. The defect has the lowest form that a search found near its site, from starts that were built by rule or proposed by learned potentials. It's named as it was built, and its bonds show what it became. Only a few of the added and near atoms have a hole. Most near ones were picked for a bond to an added atom or for the largest change of their potential in our DFT code, so they aren't typical. Each charge has the spin that a search for lower electronic states found in our DFT code, and keeps it with the hole. Of the charges that stayed at the defect, those given are up to three that HSE06 has lowest as the Fermi level crosses the gap of monolayer MoS₂, with the one at its top, and the neutral one of a bare O vacancy. None under −4 was tried, and those over +4 only for some impurities and added protons. The defect's own images are removed by that model too, with static permittivities, and its cell is lined up with the clean stack at the far atoms. Each binding energy is calculated as a difference from the same line in a gas, and put on an absolute scale by the measured O 1s at 539.9 eV in H₂O (as given in Huang, J. Chem. Theory Comput., 20, 7990, 2024). A shift uses no measured value. The valence edge of monolayer MoS₂ is the lone sheet's, at the layer's middle in the clean stack, in each functional's own bands, and a crystal's includes spin–orbit coupling. Its distance from this cell's last filled level is our DFT code's, with r²SCAN's for PBEsol. A measurement from the Fermi level is higher by that level's height over the edge. Against measurements, this study's HSE06 values (r²SCAN's at metals) were off on average by 0.32 eV (28.4%) in 55 shifts of atoms at interfaces or defects (with the right sign in 50 of the 51 of 0.3 eV or more), 0.33 eV (12.1%) in 16 shifts between layers (with the right sign in 16 of the 16 of 0.3 eV or more) and 0.42 eV (42% of a typical shift of 1 eV) in 38 lines counted from another element's or from a metal's Fermi level. Our marks are 25% with nine right signs in ten for each of the first two groups, and 0.5 eV for the third. By those, the first misses. Without GeO₂'s values, whose miss led us to change Ge's PAW file, the first group was 0.29 eV (26.6%) off, and the first misses. 49 more measured values have no calculated one. A measured peak's assignment to a bonding is itself often inferred, and some were measured on another shell, as Ga's and Ge's 3d. Of the shifts in the first two groups, O's 12 were 0.50 eV (32.1%) off. As a test of the frozen core, HSE06's shifts between gas molecules were set against all-electron ΔSCF in PySCF: O 1s was, on average over 15 shifts, 0.02 eV (1%) off. Each value is one atom's, in one small model, and atoms of one bonding differ by a few tenths of an eV in a glass. The core is frozen but for the hole."], "members": [{"member": "a dangling bond on O, backed by one Al (built at H207), 0.2 Å into the amorphous Al₂O₃ from interface 2: O132, 0.0 Å from the defect's centre, with bonds to one Al and one S", "note": "With the defect in charge +1, the whole sheet has slid along the film, as only so small a cell allows; the O has bonded to an atom of the sheet, so it's no dangling bond there; S3 lies 1.6 Å from its own site in the clean stack.", "HSE06": 0.86, "r²SCAN": 0.86, "PBEsol": 0.81}, {"member": "a dangling bond on O, backed by one Al (built at H207), 0.2 Å into the amorphous Al₂O₃ from interface 2: O169, 3.0 Å from the defect's centre, with bonds to three Al", "note": "With the defect in charge +1, the whole sheet has slid along the film, as only so small a cell allows; the O has bonded to an atom of the sheet, so it's no dangling bond there; S3 lies 1.6 Å from its own site in the clean stack.", "HSE06": -0.16, "r²SCAN": -0.14, "PBEsol": -0.12}, {"member": "a dangling bond on O, backed by two Al (built at H204), 0.1 Å into the amorphous Al₂O₃ from interface 1: O121, 3.5 Å from the defect's centre, with bonds to two Al", "note": "With the defect in charge +1, the defect has rebonded, and left the site at which it was built; the whole sheet has slid along the film, as only so small a cell allows; the O has bonded to an atom of the sheet, so it's no dangling bond there; O191 lies 1.3 Å from its own site in the clean stack; S7 lies 1.6 Å from its own site in the clean stack.", "HSE06": -0.13, "r²SCAN": -0.12, "PBEsol": -0.14}, {"member": "a dangling bond on O, backed by two Al (built at H204), 0.1 Å into the amorphous Al₂O₃ from interface 1: O191, 0.0 Å from the defect's centre, with bonds to one Al and one S", "note": "With the defect in charge +1, the defect has rebonded, and left the site at which it was built; the whole sheet has slid along the film, as only so small a cell allows; the O has bonded to an atom of the sheet, so it's no dangling bond there; O191 lies 1.3 Å from its own site in the clean stack; S7 lies 1.6 Å from its own site in the clean stack.", "HSE06": 0.42, "r²SCAN": 0.44, "PBEsol": 0.42}], "agreement": {"margin": 0.1, "all methods": {"on_each_member's_sign": {"agree": 4, "disagree": 0}, "on_each_pair's_order": {"agree": 5, "disagree": 0, "too_close_to_tell": 1}}, "r²SCAN against HSE06": {"on_each_member's_sign": {"agree": 4, "disagree": 0}, "on_each_pair's_order": {"agree": 5, "disagree": 0, "too_close_to_tell": 1}, "mean_difference": 0.0125, "mean_absolute_difference_as_percent_of_the_mean_size": 3.2, "mean_absolute_difference_in_changes_between_members_as_percent_of_their_mean_size": 1.9}, "PBEsol against HSE06": {"on_each_member's_sign": {"agree": 4, "disagree": 0}, "on_each_pair's_order": {"agree": 5, "disagree": 0, "too_close_to_tell": 1}, "mean_difference": -0.005, "mean_absolute_difference_as_percent_of_the_mean_size": 6.4, "mean_absolute_difference_in_changes_between_members_as_percent_of_their_mean_size": 7.8}}}, {"quantity": "the change that the defect makes in an atom's S 2p binding energy, in eV, with the defect in charge +1", "methods_and_checks": ["XPS binding energies by ΔSCF in VASP 6.6.1, with plane waves to 420 eV and PAW potentials, in the screened hybrid HSE06, the meta-GGA r²SCAN and the GGA PBEsol, each self-consistent. A binding energy is the total energy with one core electron taken from one atom, less the ground state's, with the atoms held. The valence electrons relax about the hole. The hole is spherical and has no spin, and the other core electrons are frozen, so there are no multiplets, spin–orbit splittings, satellites or widths. The structures were relaxed beforehand in our DFT code's HSE06 with D3(BJ). The runs have the one k-point (¼, ¼, ¼). The electron leaves the cell, and the hole's periodic images are removed by this study's own solution of Komsa and Pasquarello's model, with the layers' calculated optical permittivities. That leaves a lone hole at its nearest interface, with the thick layer on each side going on for ever, and with any layer of under 8.5 Å between them as it is. No layer has free carriers. That model has 0.9 Å of vacuum on each side of the monolayer, which best fitted the calculated potential about holes in such stacks. The defect has the lowest form that a search found near its site, from starts that were built by rule or proposed by learned potentials. It's named as it was built, and its bonds show what it became. Only a few of the added and near atoms have a hole. Most near ones were picked for a bond to an added atom or for the largest change of their potential in our DFT code, so they aren't typical. Each charge has the spin that a search for lower electronic states found in our DFT code, and keeps it with the hole. Of the charges that stayed at the defect, those given are up to three that HSE06 has lowest as the Fermi level crosses the gap of monolayer MoS₂, with the one at its top, and the neutral one of a bare O vacancy. None under −4 was tried, and those over +4 only for some impurities and added protons. The defect's own images are removed by that model too, with static permittivities, and its cell is lined up with the clean stack at the far atoms. Each binding energy is calculated as a difference from the same line in a gas, and put on an absolute scale by the measured S 2p₃/₂ at 170.2 eV in H₂S (as given in Jolly, Lawrence Berkeley Laboratory report LBL-2565, 1974). A shift uses no measured value. The valence edge of monolayer MoS₂ is the lone sheet's, at the layer's middle in the clean stack, in each functional's own bands, and a crystal's includes spin–orbit coupling. Its distance from this cell's last filled level is our DFT code's, with r²SCAN's for PBEsol. A measurement from the Fermi level is higher by that level's height over the edge. Against measurements, this study's HSE06 values (r²SCAN's at metals) were off on average by 0.32 eV (28.4%) in 55 shifts of atoms at interfaces or defects (with the right sign in 50 of the 51 of 0.3 eV or more), 0.33 eV (12.1%) in 16 shifts between layers (with the right sign in 16 of the 16 of 0.3 eV or more) and 0.42 eV (42% of a typical shift of 1 eV) in 38 lines counted from another element's or from a metal's Fermi level. Our marks are 25% with nine right signs in ten for each of the first two groups, and 0.5 eV for the third. By those, the first misses. Without GeO₂'s values, whose miss led us to change Ge's PAW file, the first group was 0.29 eV (26.6%) off, and the first misses. 49 more measured values have no calculated one. A measured peak's assignment to a bonding is itself often inferred, and some were measured on another shell, as Ga's and Ge's 3d. As a test of the frozen core, HSE06's shifts between gas molecules were set against all-electron ΔSCF in PySCF: S 2p was, on average over 2 shifts, 0.52 eV (7%) too large. Each value is one atom's, in one small model, and atoms of one bonding differ by a few tenths of an eV in a glass. The core is frozen but for the hole."], "members": [{"member": "a dangling bond on O, backed by one Al (built at H207), 0.2 Å into the amorphous Al₂O₃ from interface 2: S3, 1.5 Å from the defect's centre, with bonds to three Mo and one O", "note": "With the defect in charge +1, the whole sheet has slid along the film, as only so small a cell allows; the O has bonded to an atom of the sheet, so it's no dangling bond there; S3 lies 1.6 Å from its own site in the clean stack.", "HSE06": 2.88, "r²SCAN": 2.81, "PBEsol": 2.61}, {"member": "a dangling bond on O, backed by two Al (built at H204), 0.1 Å into the amorphous Al₂O₃ from interface 1: S7, 1.5 Å from the defect's centre, with bonds to three Mo and one O", "note": "With the defect in charge +1, the defect has rebonded, and left the site at which it was built; the whole sheet has slid along the film, as only so small a cell allows; the O has bonded to an atom of the sheet, so it's no dangling bond there; O191 lies 1.3 Å from its own site in the clean stack; S7 lies 1.6 Å from its own site in the clean stack.", "HSE06": 2.86, "r²SCAN": 2.79, "PBEsol": 2.6}], "agreement": {"margin": 0.1, "all methods": {"on_each_member's_sign": {"agree": 2, "disagree": 0}, "on_each_pair's_order": {"agree": 0, "disagree": 0, "too_close_to_tell": 1}}, "r²SCAN against HSE06": {"on_each_member's_sign": {"agree": 2, "disagree": 0}, "on_each_pair's_order": {"agree": 0, "disagree": 0, "too_close_to_tell": 1}, "mean_difference": -0.07, "mean_absolute_difference_as_percent_of_the_mean_size": 2.4, "mean_absolute_difference_in_changes_between_members_as_percent_of_their_mean_size": null}, "PBEsol against HSE06": {"on_each_member's_sign": {"agree": 2, "disagree": 0}, "on_each_pair's_order": {"agree": 0, "disagree": 0, "too_close_to_tell": 1}, "mean_difference": -0.265, "mean_absolute_difference_as_percent_of_the_mean_size": 9.2, "mean_absolute_difference_in_changes_between_members_as_percent_of_their_mean_size": null}}}, {"quantity": "the change that the defect makes in an atom's O 1s binding energy, in eV, with the defect in charge −1", "methods_and_checks": ["XPS binding energies by ΔSCF in VASP 6.6.1, with plane waves to 420 eV and PAW potentials, in the screened hybrid HSE06, the meta-GGA r²SCAN and the GGA PBEsol, each self-consistent. A binding energy is the total energy with one core electron taken from one atom, less the ground state's, with the atoms held. The valence electrons relax about the hole. The hole is spherical and has no spin, and the other core electrons are frozen, so there are no multiplets, spin–orbit splittings, satellites or widths. The structures were relaxed beforehand in our DFT code's HSE06 with D3(BJ). The runs have the one k-point (¼, ¼, ¼). The electron leaves the cell, and the hole's periodic images are removed by this study's own solution of Komsa and Pasquarello's model, with the layers' calculated optical permittivities. That leaves a lone hole at its nearest interface, with the thick layer on each side going on for ever, and with any layer of under 8.5 Å between them as it is. No layer has free carriers. That model has 0.9 Å of vacuum on each side of the monolayer, which best fitted the calculated potential about holes in such stacks. The defect has the lowest form that a search found near its site, from starts that were built by rule or proposed by learned potentials. It's named as it was built, and its bonds show what it became. Only a few of the added and near atoms have a hole. Most near ones were picked for a bond to an added atom or for the largest change of their potential in our DFT code, so they aren't typical. Each charge has the spin that a search for lower electronic states found in our DFT code, and keeps it with the hole. Of the charges that stayed at the defect, those given are up to three that HSE06 has lowest as the Fermi level crosses the gap of monolayer MoS₂, with the one at its top, and the neutral one of a bare O vacancy. None under −4 was tried, and those over +4 only for some impurities and added protons. The defect's own images are removed by that model too, with static permittivities, and its cell is lined up with the clean stack at the far atoms. Each binding energy is calculated as a difference from the same line in a gas, and put on an absolute scale by the measured O 1s at 539.9 eV in H₂O (as given in Huang, J. Chem. Theory Comput., 20, 7990, 2024). A shift uses no measured value. The valence edge of monolayer MoS₂ is the lone sheet's, at the layer's middle in the clean stack, in each functional's own bands, and a crystal's includes spin–orbit coupling. Its distance from this cell's last filled level is our DFT code's, with r²SCAN's for PBEsol. A measurement from the Fermi level is higher by that level's height over the edge. Against measurements, this study's HSE06 values (r²SCAN's at metals) were off on average by 0.32 eV (28.4%) in 55 shifts of atoms at interfaces or defects (with the right sign in 50 of the 51 of 0.3 eV or more), 0.33 eV (12.1%) in 16 shifts between layers (with the right sign in 16 of the 16 of 0.3 eV or more) and 0.42 eV (42% of a typical shift of 1 eV) in 38 lines counted from another element's or from a metal's Fermi level. Our marks are 25% with nine right signs in ten for each of the first two groups, and 0.5 eV for the third. By those, the first misses. Without GeO₂'s values, whose miss led us to change Ge's PAW file, the first group was 0.29 eV (26.6%) off, and the first misses. 49 more measured values have no calculated one. A measured peak's assignment to a bonding is itself often inferred, and some were measured on another shell, as Ga's and Ge's 3d. Of the shifts in the first two groups, O's 12 were 0.50 eV (32.1%) off. As a test of the frozen core, HSE06's shifts between gas molecules were set against all-electron ΔSCF in PySCF: O 1s was, on average over 15 shifts, 0.02 eV (1%) off. Each value is one atom's, in one small model, and atoms of one bonding differ by a few tenths of an eV in a glass. The core is frozen but for the hole."], "members": [{"member": "a dangling bond on O, backed by one Al (built at H207), 1.3 Å into the amorphous Al₂O₃ from interface 2: O132, 0.0 Å from the defect's centre, with bonds to two Al", "note": "With the defect in charge −1, the whole sheet has slid along the film, as only so small a cell allows.", "HSE06": -3.29, "r²SCAN": -3.27, "PBEsol": -3.1}, {"member": "a dangling bond on O, backed by one Al (built at H207), 1.3 Å into the amorphous Al₂O₃ from interface 2: O169, 2.4 Å from the defect's centre, with bonds to three Al", "note": "With the defect in charge −1, the whole sheet has slid along the film, as only so small a cell allows.", "HSE06": -1.7, "r²SCAN": -1.66, "PBEsol": -1.57}, {"member": "a dangling bond on O, backed by two Al (built at H203), 1.6 Å into the amorphous Al₂O₃ from interface 1: O199, 0.0 Å from the defect's centre, with bonds to two Al", "HSE06": -4.29, "r²SCAN": -4.25, "PBEsol": -4.03}, {"member": "a dangling bond on O, backed by two Al (built at H204), 1.1 Å into the amorphous Al₂O₃ from interface 1: O121, 3.1 Å from the defect's centre, with bonds to two Al", "note": "With the defect in charge −1, 5 bonds beyond the defect's own atoms have formed or broken, so the changes include a rearrangement of the stack.", "HSE06": -1.01, "r²SCAN": -0.99, "PBEsol": -0.98}, {"member": "a dangling bond on O, backed by two Al (built at H204), 1.1 Å into the amorphous Al₂O₃ from interface 1: O191, 0.0 Å from the defect's centre, with bonds to two Al", "note": "With the defect in charge −1, 5 bonds beyond the defect's own atoms have formed or broken, so the changes include a rearrangement of the stack. Going by the potential at this atom in our DFT code's HSE06, a cell of twice the area would add -0.14 eV to its line.", "HSE06": -2.88, "r²SCAN": -2.84, "PBEsol": -2.68}], "agreement": {"margin": 0.1, "all methods": {"on_each_member's_sign": {"agree": 5, "disagree": 0}, "on_each_pair's_order": {"agree": 10, "disagree": 0}}, "r²SCAN against HSE06": {"on_each_member's_sign": {"agree": 5, "disagree": 0}, "on_each_pair's_order": {"agree": 10, "disagree": 0}, "mean_difference": 0.032, "mean_absolute_difference_as_percent_of_the_mean_size": 1.2, "mean_absolute_difference_in_changes_between_members_as_percent_of_their_mean_size": 0.7}, "PBEsol against HSE06": {"on_each_member's_sign": {"agree": 5, "disagree": 0}, "on_each_pair's_order": {"agree": 10, "disagree": 0}, "mean_difference": 0.162, "mean_absolute_difference_as_percent_of_the_mean_size": 6.2, "mean_absolute_difference_in_changes_between_members_as_percent_of_their_mean_size": 6.5}}}, {"quantity": "the change that the defect makes in an atom's S 2p binding energy, in eV, with the defect in charge −1", "methods_and_checks": ["XPS binding energies by ΔSCF in VASP 6.6.1, with plane waves to 420 eV and PAW potentials, in the screened hybrid HSE06, the meta-GGA r²SCAN and the GGA PBEsol, each self-consistent. A binding energy is the total energy with one core electron taken from one atom, less the ground state's, with the atoms held. The valence electrons relax about the hole. The hole is spherical and has no spin, and the other core electrons are frozen, so there are no multiplets, spin–orbit splittings, satellites or widths. The structures were relaxed beforehand in our DFT code's HSE06 with D3(BJ). The runs have the one k-point (¼, ¼, ¼). The electron leaves the cell, and the hole's periodic images are removed by this study's own solution of Komsa and Pasquarello's model, with the layers' calculated optical permittivities. That leaves a lone hole at its nearest interface, with the thick layer on each side going on for ever, and with any layer of under 8.5 Å between them as it is. No layer has free carriers. That model has 0.9 Å of vacuum on each side of the monolayer, which best fitted the calculated potential about holes in such stacks. The defect has the lowest form that a search found near its site, from starts that were built by rule or proposed by learned potentials. It's named as it was built, and its bonds show what it became. Only a few of the added and near atoms have a hole. Most near ones were picked for a bond to an added atom or for the largest change of their potential in our DFT code, so they aren't typical. Each charge has the spin that a search for lower electronic states found in our DFT code, and keeps it with the hole. Of the charges that stayed at the defect, those given are up to three that HSE06 has lowest as the Fermi level crosses the gap of monolayer MoS₂, with the one at its top, and the neutral one of a bare O vacancy. None under −4 was tried, and those over +4 only for some impurities and added protons. The defect's own images are removed by that model too, with static permittivities, and its cell is lined up with the clean stack at the far atoms. Each binding energy is calculated as a difference from the same line in a gas, and put on an absolute scale by the measured S 2p₃/₂ at 170.2 eV in H₂S (as given in Jolly, Lawrence Berkeley Laboratory report LBL-2565, 1974). A shift uses no measured value. The valence edge of monolayer MoS₂ is the lone sheet's, at the layer's middle in the clean stack, in each functional's own bands, and a crystal's includes spin–orbit coupling. Its distance from this cell's last filled level is our DFT code's, with r²SCAN's for PBEsol. A measurement from the Fermi level is higher by that level's height over the edge. Against measurements, this study's HSE06 values (r²SCAN's at metals) were off on average by 0.32 eV (28.4%) in 55 shifts of atoms at interfaces or defects (with the right sign in 50 of the 51 of 0.3 eV or more), 0.33 eV (12.1%) in 16 shifts between layers (with the right sign in 16 of the 16 of 0.3 eV or more) and 0.42 eV (42% of a typical shift of 1 eV) in 38 lines counted from another element's or from a metal's Fermi level. Our marks are 25% with nine right signs in ten for each of the first two groups, and 0.5 eV for the third. By those, the first misses. Without GeO₂'s values, whose miss led us to change Ge's PAW file, the first group was 0.29 eV (26.6%) off, and the first misses. 49 more measured values have no calculated one. A measured peak's assignment to a bonding is itself often inferred, and some were measured on another shell, as Ga's and Ge's 3d. As a test of the frozen core, HSE06's shifts between gas molecules were set against all-electron ΔSCF in PySCF: S 2p was, on average over 2 shifts, 0.52 eV (7%) too large. Each value is one atom's, in one small model, and atoms of one bonding differ by a few tenths of an eV in a glass. The core is frozen but for the hole."], "members": [{"member": "a dangling bond on O, backed by one Al (built at H207), 1.3 Å into the amorphous Al₂O₃ from interface 2: S3, 3.2 Å from the defect's centre, with bonds to three Mo", "note": "With the defect in charge −1, the whole sheet has slid along the film, as only so small a cell allows.", "HSE06": -0.26, "r²SCAN": -0.27, "PBEsol": -0.25}, {"member": "a dangling bond on O, backed by two Al (built at H204), 1.1 Å into the amorphous Al₂O₃ from interface 1: S7, 3.1 Å from the defect's centre, with bonds to three Mo", "note": "With the defect in charge −1, 5 bonds beyond the defect's own atoms have formed or broken, so the changes include a rearrangement of the stack.", "HSE06": -0.3, "r²SCAN": -0.3, "PBEsol": -0.29}], "agreement": {"margin": 0.1, "all methods": {"on_each_member's_sign": {"agree": 2, "disagree": 0}, "on_each_pair's_order": {"agree": 0, "disagree": 0, "too_close_to_tell": 1}}, "r²SCAN against HSE06": {"on_each_member's_sign": {"agree": 2, "disagree": 0}, "on_each_pair's_order": {"agree": 0, "disagree": 0, "too_close_to_tell": 1}, "mean_difference": -0.005, "mean_absolute_difference_as_percent_of_the_mean_size": 1.8, "mean_absolute_difference_in_changes_between_members_as_percent_of_their_mean_size": null}, "PBEsol against HSE06": {"on_each_member's_sign": {"agree": 2, "disagree": 0}, "on_each_pair's_order": {"agree": 0, "disagree": 0, "too_close_to_tell": 1}, "mean_difference": 0.01, "mean_absolute_difference_as_percent_of_the_mean_size": 3.6, "mean_absolute_difference_in_changes_between_members_as_percent_of_their_mean_size": null}}}]}